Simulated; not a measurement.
{"formula": "AgGaSe2", "space_group": "I-42d", "property": "point defect", "of": {"defect": "Mg on Ga's site"}, "method": {"name": "r²SCAN+rVV10 supercell at one k-point, searched from several starting structures in PBEsol, corrected for its size, and set against HSE06's band edges", "program": "VASP 6.6.1, with our DFT code for the band edges and the permittivity, and pydefect 0.10.1 for the correction", "known_error": "Twenty-four acceptors' levels were 0.26 eV from measured ones on average, and mostly too deep; formation energies were 0.5 eV off for Schottky and Frenkel pairs, nearly all in halides, and a like calculation of neutral oxygen vacancies was 0.8 eV off."}, "notes": ["Charges from +1 to −1 were calculated, in a supercell of 48 atoms whose images lie 10.9 Å apart. There, at one mean-value k-point, away from Γ, VASP relaxed eight defect structures with PBEsol, and then, with r²SCAN+rVV10, the best at each charge that the defect held. A relaxation stops, often at its first step in the second functional, once it is predicted to gain under 4 meV more in the first or 8 meV in the second, and that gain is counted. One that runs out of steps may have up to 50 meV left. The size correction (after Kumagai and Oba) uses a static permittivity of 10.4.", "Only the nearest neighbours are listed, so longer bonds may be left out.", "The remaining notes are on the crystal's structure and ground state.", "r²SCAN+rVV10 puts Cu's and Ag's filled d levels too high, so such a compound's gap is typically 0.6 to 1.1 eV too narrow, and can close."], "structure": {"cell": {"a": 5.989, "c": 10.916}, "sites": [["Ag", "4a", 0, 0, 0], ["Ga", "4b", 0, 0, 0.5], ["Se", "8d", 0.2813, 0.25, 0.125]], "relaxed_in": "r²SCAN+rVV10", "starting_structure": "a calculated one from the Open Quantum Materials Database"}, "values": {"host_band_gap_eV": 1.44, "stable_charges": [0, -1], "transition_levels": [{"charges": "0/-1", "above_valence_band_eV": 0.05, "below_conduction_band_eV": 1.39, "kind": "shallow acceptor"}], "formation_energy_with_fermi_level_at_valence_band_top_eV": {"0": 1.01, "-1": 1.06}, "formation_energy_with_fermi_level_in_mid_gap_eV": 0.34, "growth_for_these_energies": {"favours_the_defect": "most", "chemical_potentials_from_elements_at_0_K_eV": {"Mg": -2.88, "Ga": -1.77}, "in_equilibrium_with": ["solid Ag₉GaSe₆ from the Materials Project", "solid MgSe from the Materials Project", "solid MgSe₂ from the Materials Project"]}}, "ground_state": {"method": "r²SCAN+rVV10", "program": "our DFT code", "energy_above_hull_meV_per_atom": 0, "magnetic_order": "none"}, "notes_on_the_results": {"notes": ["Aligned by the mean electrostatic potential, HSE06's valence-band top lies 0.35 eV below r²SCAN+rVV10's, and its conduction-band bottom 0.27 eV above r²SCAN+rVV10's, whose gap is 0.82 eV with the supercell's settings. Unless it is said below, a deep level stays put while those edges move, so its depth changes by that edge's shift.", "The level (0/−1) is shallow: no deeper state of its hole was found by a search that began in PBEsol, and a hydrogen-like model with a calculated band mass of 0.39 free-electron masses binds it by roughly 0.048 eV.", "At a charge of −1, it has 4 Se at 2.51 Å, where Ga had 4 Se at 2.41 Å.", "With the Fermi level less than 0.38 eV below the conduction-band bottom its energy is below zero, so it would form until it had pushed the Fermi level back.", "The remaining notes are on the crystal's structure and ground state.", "The crystal's relaxation began in space group Cc with 8 atoms in the primitive cell, and ended within 0.03 Å of the higher symmetry of space group I-42d.", "An estimate puts this formula's other structure higher. It rests on a stored DFT result in our DFT code's r²SCAN+rVV10."]}, "run_times": {"this_property": ["Our DFT code, r²SCAN single point, 2 runs (8 atoms): 10 s (60 k-points) and 26 s (200 k-points) on 4 vCPUs (AMD EPYC).", "Our DFT code, r²SCAN single point with band energies (8 atoms, 120 k-points, bands at 172 k-points): 15 s on 16 vCPUs (AMD EPYC).", "Our DFT code, r²SCAN single point with band energies, 2 runs (8 atoms): 17 s (5×5×5 k-mesh, bands at 4 k-points) and 19 s (120 k-points, bands at 5 k-points) on 4 vCPUs (AMD EPYC).", "Our DFT code, HSE06 single point with band energies (8 atoms, 75 k-points, bands at 3 k-points): 1.8 min on 16 vCPUs (AMD EPYC).", "Our DFT code, r²SCAN DFPT Γ-point phonons, permittivity and Born charges with their ground state (8 atoms, 120 k-points, further k-points of its own for the field's response): 1.8 min on 16 vCPUs (AMD EPYC).", "pydefect, finite-size charge corrections, 8 runs: 2 to 3 s each on 4 vCPUs, summing to 18 s.", "Its runs, timed or not, include those on the perfect crystal, and any on an element, but not those behind its hull of competing phases."]}}